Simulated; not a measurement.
{"material": "monolayer BiOCl on Rh(111)", "family": "contacts to monolayer semiconductors", "design": {"channel": "BiOCl", "contact": "Rh", "face": null}, "system": "monolayer BiOCl on Rh(111)", "channel": "BiOCl", "contact": "Rh", "contact_structure": "fcc", "contact_face": "(111)", "method": "One unstrained sheet on a slab of the contact, relaxed in r²SCAN+rVV10 by our DFT code, with 0.1 eV of Gaussian smearing, from a structure that the learned potential PET-MAD had chosen and relaxed. The Fermi level and the electrostatic potential are from r²SCAN+rVV10 single points in our DFT code. The work of separation is from r²SCAN+rVV10 single points on the whole and its two parts, in our DFT code. The free sheet's HSE06 band edges, from our DFT code, with spin–orbit shifts from HSE06 runs with and without the coupling in our DFT code, are placed by the electrostatic potential at the sheet's innermost atoms. The values are the cells' weighted mean. The check against measurements used spin–orbit shifts from r²SCAN+rVV10 in VASP, and wasn't repeated with the shifts that are used here.", "check_against_measurements": {"summary": "Against published spectra of 18 monolayers on clean conductors (such as those of Bruix et al.), hole barriers were 0.20 eV off (root mean square, and 0.64 at worst), and the change from one channel to another 0.13 eV off, while three monolayer transistors' electron barriers (Xing et al. and Liu et al.) were 0.16 to 0.63 eV under the calculated ones. The change from one contact to another is much less sure: in those spectra it was 0.23 eV off, no better than predicting no change (0.20), and in devices, mostly of thicker flakes that were calculated as one sheet, it was 0.34 eV off against 0.42, a gain that rests on one laboratory's series, with only 5 of 14 large calculated changes measured at half their size or more. One more measured contact gave no result, as its relaxation didn't settle. A later comparison, with one spectrum each of MoSSe, WSSe, PtTe₂, phosphorene, arsenene and PbI₂ (such as that of Sakano et al.), was worse: their hole barriers were 0.38 eV off (0.73 for phosphorene), and a change of channel 0.41 eV, against 0.73 for predicting none. Beyond those, only the dichalcogenides of Mo and W, PtSe₂, InSe and GaSe were compared. The other properties, the metallic compounds and most of the other contacts weren't.", "properties": {"electron barrier": {"bar": "missed, with an error of 0.23 eV in a change of contact in spectra, against 0.20 for predicting no change, though it met the bar in devices and, over all the spectra, for a change of channel", "least_change_taken_as_resolved": "0.45 eV"}, "hole barrier": {"bar": "missed, with an error of 0.23 eV in a change of contact in spectra, against 0.20 for predicting no change, though it met the bar in devices and, over all the spectra, for a change of channel", "least_change_taken_as_resolved": "0.45 eV"}}, "failed": {"a barrier's change between two contacts, against spectra": "an error in a change of 0.23 eV, against a bar of 0.40 and 0.20 for predicting no change, though it beat that against devices"}}, "limits": "This is an ideal, clean and static contact to an undoped sheet, unlike a metal that is evaporated straight onto one. The free sheet's edges are moved rigidly, which leaves out the contact's screening of the gap and the mixing of their states. Barriers read from transistors can be far lower. Only pure Fe, Co and Ni have spin, and no charge density wave is looked for, though a contact's free top layer can relax into one. The sheet can shift one thin slab's work function by up to about 0.3 eV.", "caution": "Some of these results are doubtful; see the notes after them.", "definitions": "The electron barrier is the sheet's conduction edge less the Fermi level, and the hole barrier the Fermi level less its valence edge. The spacing is between the two facing planes of atoms. The work of separation parts the two without letting either relax.", "free_sheet": {"structure": "matlockite type", "lattice_A": [3.851, 3.851], "ionisation_energy_eV": 8.152, "electron_affinity_eV": 4.731}, "values": {"electron_barrier_eV": -0.212, "hole_barrier_eV": 3.634, "work_function_of_slab_underside_eV": 5.257, "vacuum_level_change_on_adding_sheet_eV": -0.715, "rigid_work_of_separation_J_per_m2": 0.596, "spacing_between_outer_planes_A": 2.492}, "cells": [{"contact_thickness": "4 planes", "contact_strains": [0.0169, -0.0215], "area_A2": 74.17, "weight": 0.5, "values": {"electron_barrier_eV": -0.219, "hole_barrier_eV": 3.641, "work_function_of_slab_underside_eV": 5.228, "vacuum_level_change_on_adding_sheet_eV": -0.692, "rigid_work_of_separation_J_per_m2": 0.589, "spacing_between_outer_planes_A": 2.486}, "largest_force_eV_per_A": 0.023, "structure_from_learned_potential": {"cell_A": [[3.851, 3.851, 0.0], [-11.554, 7.703, 0.0], [0.0, 0.0, 28.325]], "symbols": ["Bi", "Cl", "Bi", "O", "O", "Cl", "Bi", "Cl", "Bi", "O", "O", "Cl", "Bi", "Cl", "Bi", "O", "O", "Cl", "Bi", "Cl", "Bi", "O", "O", "Cl", "Bi", "Cl", "Bi", "O", "O", "Cl", "Rh", "Rh", "Rh", "Rh", "Rh", "Rh", "Rh", "Rh", "Rh", "Rh", "Rh", "Rh", "Rh", "Rh", "Rh", "Rh", "Rh", "Rh", "Rh", "Rh", "Rh", "Rh", "Rh", "Rh", "Rh", "Rh", "Rh", "Rh", "Rh", "Rh", "Rh", "Rh", "Rh", "Rh", "Rh", "Rh", "Rh", "Rh", "Rh", "Rh", "Rh", "Rh", "Rh", "Rh", "Rh", "Rh", "Rh", "Rh"], "positions_A": [[-9.346, 8.611, 19.891], [-7.411, 10.532, 21.283], [-7.437, 10.553, 17.367], [-9.352, 10.549, 18.628], [-7.422, 8.623, 18.596], [-9.391, 8.692, 15.982], [-5.509, 4.77, 19.922], [-3.598, 6.704, 21.304], [-3.564, 6.677, 17.392], [-5.505, 6.684, 18.623], [-3.576, 4.76, 18.66], [-5.502, 4.675, 15.974], [-5.503, 8.62, 19.886], [-3.584, 10.555, 21.28], [-3.566, 10.536, 17.361], [-5.493, 10.545, 18.596], [-3.568, 8.616, 18.617], [-5.41, 8.589, 15.965], [-1.647, 0.907, 19.932], [0.293, 2.816, 21.31], [0.263, 2.849, 17.404], [-1.654, 2.836, 18.666], [0.269, 0.907, 18.631], [-1.729, 0.915, 15.971], [-1.657, 4.761, 19.948], [0.268, 6.683, 21.325], [0.271, 6.682, 17.42], [-1.654, 6.681, 18.662], [0.267, 4.76, 18.666], [-1.621, 4.791, 15.975], [-7.09, 9.004, 13.465], [-4.528, 8.364, 13.521], [-9.0, 7.084, 13.465], [-6.447, 6.445, 13.464], [-3.874, 5.806, 13.466], [-1.309, 5.158, 13.536], [1.267, 4.516, 13.521], [-5.795, 3.887, 13.525], [-3.234, 3.229, 13.469], [-0.656, 2.594, 13.464], [1.909, 1.94, 13.518], [-0.018, 0.007, 13.463], [-6.633, 10.485, 11.328], [-7.917, 5.991, 11.328], [-8.559, 8.559, 11.328], [-5.991, 7.917, 11.328], [-3.424, 7.275, 11.328], [-0.856, 6.633, 11.328], [-2.14, 2.14, 11.328], [-5.349, 5.349, 11.328], [-2.782, 4.707, 11.328], [-0.214, 4.065, 11.328], [2.354, 3.424, 11.328], [0.428, 1.498, 11.328], [-10.057, 8.131, 9.16], [-7.489, 7.489, 9.16], [-8.131, 10.057, 9.16], [-5.563, 9.415, 9.16], [-6.847, 4.921, 9.16], [-4.279, 4.279, 9.16], [-1.712, 3.638, 9.16], [-4.921, 6.847, 9.16], [-2.354, 6.205, 9.16], [0.214, 5.563, 9.16], [-1.07, 1.07, 9.16], [0.856, 2.996, 9.16], [1.926, 1.926, 7.0], [-7.061, 8.987, 7.0], [0.0, 0.0, 7.0], [-8.987, 7.061, 7.0], [-6.419, 6.419, 7.0], [-3.852, 5.777, 7.0], [-1.284, 5.135, 7.0], [-4.493, 8.345, 7.0], [-5.777, 3.852, 7.0], [-3.21, 3.21, 7.0], [-0.642, 2.568, 7.0], [1.284, 4.493, 7.0]]}, "structure_after_dft": {"cell_A": [[3.851, 3.851, 0.0], [-11.554, 7.703, 0.0], [0.0, 0.0, 28.325]], "symbols": ["Bi", "Cl", "Bi", "O", "O", "Cl", "Bi", "Cl", "Bi", "O", "O", "Cl", "Bi", "Cl", "Bi", "O", "O", "Cl", "Bi", "Cl", "Bi", "O", "O", "Cl", "Bi", "Cl", "Bi", "O", "O", "Cl", "Rh", "Rh", "Rh", "Rh", "Rh", "Rh", "Rh", "Rh", "Rh", "Rh", "Rh", "Rh", "Rh", "Rh", "Rh", "Rh", "Rh", "Rh", "Rh", "Rh", "Rh", "Rh", "Rh", "Rh", "Rh", "Rh", "Rh", "Rh", "Rh", "Rh", "Rh", "Rh", "Rh", "Rh", "Rh", "Rh", "Rh", "Rh", "Rh", "Rh", "Rh", "Rh", "Rh", "Rh", "Rh", "Rh", "Rh", "Rh"], "positions_A": [[-9.351, 8.611, 19.85], [-7.415, 10.534, 21.242], [-7.442, 10.553, 17.322], [-9.36, 10.546, 18.591], [-7.42, 8.631, 18.568], [-9.383, 8.715, 15.969], [-5.506, 4.765, 19.888], [-3.598, 6.7, 21.269], [-3.564, 6.678, 17.35], [-5.513, 6.678, 18.602], [-3.58, 4.759, 18.635], [-5.537, 4.648, 15.993], [-5.507, 8.618, 19.852], [-3.584, 10.554, 21.243], [-3.565, 10.527, 17.323], [-5.488, 10.549, 18.568], [-3.573, 8.609, 18.595], [-5.402, 8.588, 15.976], [-1.65, 0.91, 19.886], [0.286, 2.816, 21.266], [0.263, 2.852, 17.35], [-1.657, 2.835, 18.633], [0.264, 0.902, 18.6], [-1.771, 0.88, 15.989], [-1.661, 4.754, 19.905], [0.27, 6.684, 21.287], [0.262, 6.68, 17.367], [-1.657, 6.679, 18.632], [0.264, 4.758, 18.63], [-1.602, 4.817, 16.005], [-7.082, 9.009, 13.473], [-4.528, 8.361, 13.542], [-9.0, 7.07, 13.48], [-6.449, 6.444, 13.471], [-3.864, 5.812, 13.472], [-1.318, 5.14, 13.555], [1.286, 4.521, 13.534], [-5.782, 3.893, 13.539], [-3.234, 3.224, 13.469], [-0.648, 2.592, 13.471], [1.911, 1.925, 13.531], [-0.009, 0.005, 13.474], [-6.633, 10.485, 11.334], [-7.917, 5.991, 11.334], [-8.559, 8.559, 11.334], [-5.991, 7.917, 11.334], [-3.424, 7.275, 11.334], [-0.856, 6.633, 11.334], [-2.14, 2.14, 11.334], [-5.349, 5.349, 11.334], [-2.782, 4.707, 11.334], [-0.214, 4.065, 11.334], [2.354, 3.424, 11.334], [0.428, 1.498, 11.334], [-10.057, 8.131, 9.182], [-7.489, 7.489, 9.182], [-8.131, 10.057, 9.182], [-5.563, 9.415, 9.182], [-6.847, 4.921, 9.182], [-4.279, 4.279, 9.182], [-1.712, 3.638, 9.182], [-4.921, 6.847, 9.182], [-2.354, 6.205, 9.182], [0.214, 5.563, 9.182], [-1.07, 1.07, 9.182], [0.856, 2.996, 9.182], [1.926, 1.926, 7.025], [-7.061, 8.987, 7.025], [0.0, 0.0, 7.025], [-8.987, 7.061, 7.025], [-6.419, 6.419, 7.025], [-3.852, 5.777, 7.025], [-1.284, 5.135, 7.025], [-4.493, 8.345, 7.025], [-5.777, 3.852, 7.025], [-3.21, 3.21, 7.025], [-0.642, 2.568, 7.025], [1.284, 4.493, 7.025]]}}, {"contact_thickness": "5 planes", "contact_strains": [0.0169, -0.0215], "area_A2": 74.17, "weight": 0.5, "values": {"electron_barrier_eV": -0.205, "hole_barrier_eV": 3.627, "work_function_of_slab_underside_eV": 5.286, "vacuum_level_change_on_adding_sheet_eV": -0.739, "rigid_work_of_separation_J_per_m2": 0.603, "spacing_between_outer_planes_A": 2.498}, "largest_force_eV_per_A": 0.034, "structure_from_learned_potential": {"cell_A": [[3.851, 3.851, 0.0], [-11.554, 7.703, 0.0], [0.0, 0.0, 30.527]], "symbols": ["Bi", "Cl", "Bi", "O", "O", "Cl", "Bi", "Cl", "Bi", "O", "O", "Cl", "Bi", "Cl", "Bi", "O", "O", "Cl", "Bi", "Cl", "Bi", "O", "O", "Cl", "Bi", "Cl", "Bi", "O", "O", "Cl", "Rh", "Rh", "Rh", "Rh", "Rh", "Rh", "Rh", "Rh", "Rh", "Rh", "Rh", "Rh", "Rh", "Rh", "Rh", "Rh", "Rh", "Rh", "Rh", "Rh", "Rh", "Rh", "Rh", "Rh", "Rh", "Rh", "Rh", "Rh", "Rh", "Rh", "Rh", "Rh", "Rh", "Rh", "Rh", "Rh", "Rh", "Rh", "Rh", "Rh", "Rh", "Rh", "Rh", "Rh", "Rh", "Rh", "Rh", "Rh", "Rh", "Rh", "Rh", "Rh", "Rh", "Rh", "Rh", "Rh", "Rh", "Rh", "Rh", "Rh"], "positions_A": [[-9.348, 8.612, 22.091], [-7.412, 10.533, 23.482], [-7.439, 10.555, 19.566], [-9.354, 10.55, 20.826], [-7.423, 8.624, 20.794], [-9.394, 8.695, 18.181], [-5.511, 4.771, 22.121], [-3.599, 6.706, 23.505], [-3.565, 6.677, 19.592], [-5.507, 6.685, 20.821], [-3.578, 4.76, 20.86], [-5.504, 4.674, 18.171], [-5.505, 8.622, 22.085], [-3.586, 10.556, 23.48], [-3.568, 10.536, 19.559], [-5.494, 10.546, 20.794], [-3.57, 8.618, 20.815], [-5.409, 8.59, 18.164], [-1.648, 0.908, 22.131], [0.292, 2.817, 23.511], [0.262, 2.849, 19.604], [-1.656, 2.837, 20.866], [0.268, 0.907, 20.83], [-1.732, 0.916, 18.169], [-1.659, 4.762, 22.149], [0.266, 6.685, 23.527], [0.269, 6.683, 19.619], [-1.656, 6.681, 20.862], [0.265, 4.761, 20.865], [-1.623, 4.792, 18.175], [-7.089, 9.002, 15.667], [-4.527, 8.362, 15.728], [-8.998, 7.082, 15.667], [-6.446, 6.444, 15.667], [-3.873, 5.805, 15.668], [-1.307, 5.157, 15.74], [1.268, 4.514, 15.725], [-5.794, 3.885, 15.728], [-3.233, 3.227, 15.671], [-0.654, 2.592, 15.666], [1.911, 1.938, 15.724], [-0.016, 0.004, 15.666], [-6.633, 10.485, 13.54], [-7.917, 5.991, 13.54], [-8.559, 8.559, 13.54], [-5.991, 7.917, 13.54], [-3.424, 7.275, 13.54], [-0.856, 6.633, 13.54], [-2.14, 2.14, 13.54], [-5.349, 5.349, 13.54], [-2.782, 4.707, 13.54], [-0.214, 4.065, 13.54], [2.354, 3.424, 13.54], [0.428, 1.498, 13.54], [-10.057, 8.131, 11.341], [-7.489, 7.489, 11.341], [-8.131, 10.057, 11.341], [-5.563, 9.415, 11.341], [-6.847, 4.921, 11.341], [-4.279, 4.279, 11.341], [-1.712, 3.638, 11.341], [-4.921, 6.847, 11.341], [-2.354, 6.205, 11.341], [0.214, 5.563, 11.341], [-1.07, 1.07, 11.341], [0.856, 2.996, 11.341], [1.926, 1.926, 9.152], [-7.061, 8.987, 9.152], [0.0, 0.0, 9.152], [-8.987, 7.061, 9.152], [-6.419, 6.419, 9.152], [-3.852, 5.777, 9.152], [-1.284, 5.135, 9.152], [-4.493, 8.345, 9.152], [-5.777, 3.852, 9.152], [-3.21, 3.21, 9.152], [-0.642, 2.568, 9.152], [1.284, 4.493, 9.152], [2.354, 3.424, 7.0], [-6.633, 10.485, 7.0], [0.428, 1.498, 7.0], [-8.559, 8.559, 7.0], [-5.991, 7.917, 7.0], [-3.424, 7.275, 7.0], [-0.856, 6.633, 7.0], [-7.917, 5.991, 7.0], [-5.349, 5.349, 7.0], [-2.782, 4.707, 7.0], [-0.214, 4.065, 7.0], [-2.14, 2.14, 7.0]]}, "structure_after_dft": {"cell_A": [[3.851, 3.851, 0.0], [-11.554, 7.703, 0.0], [0.0, 0.0, 30.527]], "symbols": ["Bi", "Cl", "Bi", "O", "O", "Cl", "Bi", "Cl", "Bi", "O", "O", "Cl", "Bi", "Cl", "Bi", "O", "O", "Cl", "Bi", "Cl", "Bi", "O", "O", "Cl", "Bi", "Cl", "Bi", "O", "O", "Cl", "Rh", "Rh", "Rh", "Rh", "Rh", "Rh", "Rh", "Rh", "Rh", "Rh", "Rh", "Rh", "Rh", "Rh", "Rh", "Rh", "Rh", "Rh", "Rh", "Rh", "Rh", "Rh", "Rh", "Rh", "Rh", "Rh", "Rh", "Rh", "Rh", "Rh", "Rh", "Rh", "Rh", "Rh", "Rh", "Rh", "Rh", "Rh", "Rh", "Rh", "Rh", "Rh", "Rh", "Rh", "Rh", "Rh", "Rh", "Rh", "Rh", "Rh", "Rh", "Rh", "Rh", "Rh", "Rh", "Rh", "Rh", "Rh", "Rh", "Rh"], "positions_A": [[-9.352, 8.613, 22.058], [-7.417, 10.537, 23.449], [-7.442, 10.555, 19.529], [-9.36, 10.547, 20.798], [-7.42, 8.633, 20.775], [-9.385, 8.715, 18.174], [-5.506, 4.766, 22.097], [-3.598, 6.7, 23.477], [-3.565, 6.68, 19.558], [-5.514, 6.68, 20.811], [-3.581, 4.759, 20.844], [-5.536, 4.651, 18.211], [-5.508, 8.62, 22.061], [-3.585, 10.556, 23.451], [-3.565, 10.528, 19.531], [-5.489, 10.551, 20.775], [-3.574, 8.612, 20.804], [-5.401, 8.593, 18.182], [-1.651, 0.912, 22.093], [0.285, 2.817, 23.473], [0.263, 2.854, 19.556], [-1.656, 2.837, 20.839], [0.263, 0.905, 20.806], [-1.763, 0.887, 18.194], [-1.662, 4.755, 22.112], [0.27, 6.685, 23.494], [0.261, 6.682, 19.573], [-1.658, 6.68, 20.84], [0.264, 4.76, 20.837], [-1.605, 4.817, 18.213], [-7.082, 9.005, 15.67], [-4.527, 8.359, 15.739], [-8.998, 7.072, 15.673], [-6.447, 6.443, 15.668], [-3.865, 5.811, 15.666], [-1.316, 5.139, 15.753], [1.284, 4.519, 15.73], [-5.781, 3.893, 15.732], [-3.238, 3.225, 15.666], [-0.651, 2.596, 15.666], [1.914, 1.926, 15.73], [-0.012, 0.008, 15.669], [-6.633, 10.485, 13.54], [-7.917, 5.991, 13.54], [-8.559, 8.559, 13.54], [-5.991, 7.917, 13.54], [-3.424, 7.275, 13.54], [-0.856, 6.633, 13.54], [-2.14, 2.14, 13.54], [-5.349, 5.349, 13.54], [-2.782, 4.707, 13.54], [-0.214, 4.065, 13.54], [2.354, 3.424, 13.54], [0.428, 1.498, 13.54], [-10.057, 8.131, 11.353], [-7.489, 7.489, 11.353], [-8.131, 10.057, 11.353], [-5.563, 9.415, 11.353], [-6.847, 4.921, 11.353], [-4.279, 4.279, 11.353], [-1.712, 3.638, 11.353], [-4.921, 6.847, 11.353], [-2.354, 6.205, 11.353], [0.214, 5.563, 11.353], [-1.07, 1.07, 11.353], [0.856, 2.996, 11.353], [1.926, 1.926, 9.166], [-7.061, 8.987, 9.166], [0.0, 0.0, 9.166], [-8.987, 7.061, 9.166], [-6.419, 6.419, 9.166], [-3.852, 5.777, 9.166], [-1.284, 5.135, 9.166], [-4.493, 8.345, 9.166], [-5.777, 3.852, 9.166], [-3.21, 3.21, 9.166], [-0.642, 2.568, 9.166], [1.284, 4.493, 9.166], [2.354, 3.424, 7.016], [-6.633, 10.485, 7.016], [0.428, 1.498, 7.016], [-8.559, 8.559, 7.016], [-5.991, 7.917, 7.016], [-3.424, 7.275, 7.016], [-0.856, 6.633, 7.016], [-7.917, 5.991, 7.016], [-5.349, 5.349, 7.016], [-2.782, 4.707, 7.016], [-0.214, 4.065, 7.016], [-2.14, 2.14, 7.016]]}}], "notes_on_the_results": {"notes": ["in the slab's own method the sheet's conduction edge lies at +0.00 eV from the Fermi level, so with 0.1 eV of smearing electrons enter that band and hold the Fermi level there; the electron barrier uses HSE06's edge with its spin–orbit shift, which lies at −0.21 eV from that one", "a negative electron barrier means that there is none, and its size is overstated, by up to 0.21 eV, since in the slab's own method, which has no spin–orbit coupling, that band begins to fill so much later", "some of the sheet's atoms lie about a bond's length from the contact's, so mixed states may lie in its gap"]}, "run_times": ["starting structure from the learned potential PET-MAD, 2 runs (78 to 90 atoms): 51 to 59 s each on 16 vCPUs (AMD EPYC).", "r²SCAN+rVV10 relaxation in our DFT code, 2 runs (78 to 90 atoms): 293 to 484 s each on 16 vCPUs (AMD EPYC).", "r²SCAN+rVV10 single point in our DFT code, 2 runs (78 to 90 atoms): 163 to 187 s each on 60 vCPUs (AMD EPYC, Intel Xeon).", "r²SCAN+rVV10 single points on the whole and its two parts in our DFT code, 2 runs (78 to 90 atoms): 182 to 273 s each on 16 vCPUs (AMD EPYC).", "HSE06 run on the free sheet of BiOCl for its spin–orbit shifts, without the coupling, started from r²SCAN, in our DFT code (6 atoms): 737 s on 16 vCPUs (Intel Xeon).", "HSE06 run on the free sheet of BiOCl for its spin–orbit shifts, with the coupling, started from r²SCAN, in our DFT code (6 atoms): 1,462 s on 16 vCPUs (Intel Xeon)."]}